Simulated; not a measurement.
{"formula": "SrZrF6", "space_group": "Cmme", "property": "point defect", "of": {"defect": "Cr on Zr's site"}, "method": {"name": "HSE06 supercell at one k-point, with the atoms held where r²SCAN left them after a search in PBEsol, and corrected for its size", "program": "VASP 6.6.1, with our DFT code for the band gap and the permittivities, and pydefect 0.10.1 for the correction", "known_error": "Twelve levels of V to Ni in five semiconductors, none an oxide or halide, lay 0.2 eV too near the valence band on average and up to 0.75."}, "notes": ["Charges from +2 to −2 were calculated, in a supercell of 96 atoms whose images lie 10.7 Å apart. There, at one mean-value k-point, away from Γ, VASP relaxed 36 defect structures with PBEsol, and then, with r²SCAN, the best at each charge that the defect held. A relaxation stops, often at its first step in the second functional, once it is predicted to gain under 4 meV more in the first or 8 meV in the second, and that gain is counted. One that runs out of steps may have up to 50 meV left. The size correction (after Kumagai and Oba) uses a static permittivity of 8.4 to 14.4 by axis.", "VASP then ran HSE06 on five of the defect's structures and on the perfect cell, with the atoms held. Those are the states that were stable in r²SCAN or might become so, with any other spin that lay lowest in PBEsol but that neither of the two could hold, and the hybrid hasn't tested any other charge. The valence-band top is the perfect cell's highest level, moved by r²SCAN's step from its k-point to the true top, and the gap of 8.7 eV is HSE06's by our DFT code.", "Only the nearest neighbours are listed, so longer bonds may be left out.", "The remaining notes are on the crystal's structure and ground state.", "The gap of a halide in r²SCAN is typically 25 to 35% too narrow, by our tests."], "caution": "Some of these results are doubtful; see the notes after them.", "values": {"host_band_gap_eV": 8.72, "stable_charges": [2, 1, 0, -1, -2], "transition_levels": [{"charges": "+2/+1", "above_valence_band_eV": 0.09, "below_conduction_band_eV": 8.63}, {"charges": "+1/0", "above_valence_band_eV": 1.39, "below_conduction_band_eV": 7.32}, {"charges": "0/-1", "above_valence_band_eV": 3.27, "below_conduction_band_eV": 5.45}, {"charges": "-1/-2", "above_valence_band_eV": 6.41, "below_conduction_band_eV": 2.31}]}, "structure": {"cell": {"a": 7.55, "b": 10.946, "c": 5.332}, "sites": [["Sr", "4g", 0, 0.25, 0.4531], ["Zr", "4a", 0.25, 0, 0], ["F", "8m", 0, 0.0764, 0.1543], ["F", "16o", 0.1888, 0.1281, 0.7385]], "relaxed_in": "r²SCAN", "starting_structure": "a calculated one from the Materials Project"}, "ground_state": {"method": "r²SCAN", "program": "our DFT code", "energy_above_hull_meV_per_atom": 0, "magnetic_order": "none"}, "notes_on_the_results": {"notes": ["As the Fermi level rises through the gap, the defect's charge goes from +2 to +1, then 0, then −1, then −2. (+2/+1) lies 0.09 eV above the valence-band top and 8.63 eV below the conduction-band bottom. (+1/0) lies 1.39 eV above the valence-band top and 7.32 eV below the conduction-band bottom. (0/−1) lies 3.27 eV above the valence-band top and 5.45 eV below the conduction-band bottom. (−1/−2) lies 6.41 eV above the valence-band top and 2.31 eV below the conduction-band bottom.", "Counting from the valence-band top, the study from r²SCAN's energies, in the same gap, has (+2/+1) at 1.03 eV; (+1/0) at 2.04 eV; (0/−1) at 3.80 eV; (−1/−2) at 6.75 eV.", "At a charge of +2, it has 8 F at 1.74 to 2.05 Å, where Zr had 8 F at 2.03 to 2.22 Å. At a charge of +1, with one unpaired electron and 86% of the atoms' spin on one Cr, it has 7 F at 1.76 to 2.05 Å, where Zr had 8 F at 2.03 to 2.22 Å (of which 1 F is now 2.84 Å away), and lies 0.3 Å off the site. At a charge of 0, with two unpaired electrons and 94% of the atoms' spin on one Cr, it has 7 F at 1.82 to 2.11 Å, where Zr had 8 F at 2.03 to 2.22 Å (of which 1 F is now 2.84 Å away). At a charge of −1, with three unpaired electrons and 98% of the atoms' spin on one Cr, it has 6 F at 1.91 to 1.99 Å, where Zr had 8 F at 2.03 to 2.22 Å (of which 2 F are now 2.87 to 2.93 Å away), and lies 0.4 Å off the site. At a charge of −2, with four unpaired electrons and 98% of the atoms' spin on one Cr, it has 5 F at 2.03 to 2.45 Å, where Zr had 8 F at 2.03 to 2.22 Å (of which 3 F are now 2.49 to 2.54 Å away).", "At a charge of 0 and −2 at least one starting structure didn't settle, or rearranged the whole cell, and is left out. Where Cr has a partly filled d or f shell, its levels are less sure, since its structures and spins come from semilocal functionals, and a hybrid too can misplace such a shell. That near the valence-band top, and at so high a charge, (+2/+1) may not lie in the gap at all, given the error of the correction for the cell's size.", "In the study in r²SCAN, the last hole at a charge of +2 is bound hardly more deeply, if at all, than one that traps itself in the perfect crystal, which gains 1.87 eV with its self-interaction avoided. So it may belong or pass to the host, and that charge may not be stable. HSE06 often makes so wide a gap too narrow, by a few tenths of an eV or, in the widest, by over 2 eV, so levels may lie further from one edge or both than is given, and one just inside the true gap may be missed."]}, "run_times": {"this_property": ["Our DFT code, r²SCAN single point (16 atoms, 54 k-points): 13 s on 4 vCPUs (Intel Xeon).", "Our DFT code, HSE06 single point with band energies (16 atoms, 36 k-points, bands at 1 k-point): 53 s on 16 vCPUs (Intel Xeon).", "Our DFT code, r²SCAN single point with band energies (16 atoms, 90 k-points, bands at 4 k-points): 15 s on 4 vCPUs (Intel Xeon).", "Our DFT code, r²SCAN DFPT Γ-point phonons, permittivity and Born charges with their ground state (16 atoms, 54 k-points, further k-points of its own for the field's response): 24 s on 16 vCPUs (AMD EPYC).", "pydefect, finite-size charge corrections, 28 runs: 2 to 4 s each on 4 vCPUs, summing to 68 s.", "Its runs, timed or not, include those on the perfect crystal, and the semilocal search for the defect's structures."]}}